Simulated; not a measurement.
{"formula": "TbB6", "space_group": "Pm-3m", "property": "relaxed structure and formation energy", "method": {"name": "r²SCAN", "program": "our DFT code", "known_error": "On compounds of trivalent lanthanides with 4f in the core in our tests, it missed measured volumes by 1.5% and five formation enthalpies by 0.1 eV per atom on average. Its competing phases and elements may have used one too. Put on one zero, their energies agreed within 0.13 meV per atom in nine of ten, but about one magnetic run in fifty ended in another state."}, "notes": ["A learned potential took the relaxation's first steps, and DFT finished it. No distortion of lower symmetry was looked for, except any that an order of spins or orbitals brings, so the crystal may be unstable against one.", "The hull is built from a list of measured and predicted phases of these elements, in the same method. Most of those were relaxed by a learned potential and then loosely by DFT, which in a few left the potential's cell as it was.", "The states at the Fermi level are averaged over about 0.1 eV.", "Our list of phases has no other structure of this formula, so none was compared.", "Tb is calculated as trivalent, with its 4f electrons held in the core, so their moment and levels are left out. Its PAW file is pslibrary's, regenerated with an added f projector that was set by agreement with VASP.", "Holding 4f in the core leaves false steps in formation energy from one lanthanide to the next. The energy above the hull mostly cancels these steps. A frozen 4f shell overstates the lanthanides' contraction. In our r²SCAN tests against measured cells, insulators' volumes were typically 2% too large with Pr or Nd and 1 to 2% too small with Dy to Tm, against 0.5% too large with Y, La or Lu."], "structure": {"cell": {"a": 4.089}, "sites": [["Tb", "1a", 0, 0, 0], ["B", "6f", 0.1989, 0.5, 0.5]], "relaxed_in": "r²SCAN", "before_relaxation": {"source": "a calculated one from the Materials Project", "space_group": "Pm-3m", "cell": {"a": 4.09}, "sites": [["Tb", "1a", 0, 0, 0], ["B", "6f", 0.1989, 0.5, 0.5]]}}, "values": {"formation_energy_eV_per_atom": -0.483, "energy_above_hull_meV_per_atom": 5, "band_gap_eV": 0.0, "states_at_fermi_level_per_eV_per_atom": 0.11, "unenhanced_sommerfeld_coefficient_mJ_per_K2_per_mol_of_atoms": 0.26, "density_g_per_cm3": 5.44, "volume_Å3_per_atom": 9.76, "magnetic_order_without_4f_moments": "none", "dimensions_of_bonding": 3, "is_polar": false, "nearest_neighbours_Å": {"B–B": 1.63, "Tb–B": 3.0}, "neighbours": {"Tb": "24 B at 3.00 Å", "B": "5 B (1 at 1.63 and 4 at 1.74 Å) and 4 Tb at 3.00 Å"}, "lowest_mixture_of_other_formulas": [{"formula": "TbB4", "space_group": "P4/mbm", "share_of_atoms": 0.536, "formation_energy_eV_per_atom": -0.677, "structure_is_from": "the Materials Project"}, {"formula": "TbB12", "space_group": "Fm-3m", "share_of_atoms": 0.464, "formation_energy_eV_per_atom": -0.271, "structure_is_from": "the Materials Project"}], "energy_above_that_mixture_meV_per_atom": 5}, "measured": ["The measured hardness is 22.6 GPa, a Vickers hardness, under 0.98 N (quoted by Akopov, thesis, 2018).", "Measured: density 5.37 g/cm³ (cubic, theoretical density).", "Measured: density 5.386 g/cm³ (X-ray density, nominal MB6, X-ray lattice constants)."], "notes_on_the_results": {"notes": ["The formation energy is relative to hcp Tb (taken without spin, though weak 5d moments would lower it by about 20 meV per atom) and α-rhombohedral B.", "The relaxed crystal is itself among the listed phases, one from the Materials Project, and the Materials Project or the COD lists a sample in its space group.", "No moments survive from a start with parallel spins."]}, "run_times": {"relaxation_and_ground_state": ["The learned potential PET-OMat, first guess at the structure, which DFT may not use (7 atoms): 11 s on 4 vCPUs (AMD EPYC).", "Our DFT code, r²SCAN single point, 4 runs (7 atoms): from 5 s (500 k-points, light settings) to 6 s (500 k-points, spin-polarised, light settings) on 4 vCPUs (AMD EPYC), summing to 23 s.", "Our DFT code, r²SCAN relaxation (7 atoms, 9×9×9 k-mesh, 5 steps): 8 s on 4 vCPUs (AMD EPYC).", "Our DFT code, r²SCAN single point with band energies (7 atoms, 686 k-points, bands at 140 k-points): 6 s on 4 vCPUs (AMD EPYC).", "Together these used 3.2 vCPU-minutes."]}}